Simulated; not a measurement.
{"formula": "SrPdBi3", "space_group": "Pmn2_1", "property": "relaxed structure and formation energy", "method": {"name": "r²SCAN+rVV10", "program": "our DFT code"}, "notes": ["The values with spin–orbit coupling rest on a further run, with no atom moved. All the others leave it out. In our tests on six compounds, our DFT code and VASP differed by 0.01 eV per atom on average in the coupling's effect on the formation energy.", "The hull is built from a list of measured and predicted phases of these elements, in the same method. Most of those were relaxed by a learned potential and then loosely by DFT, which in a few left the potential's cell as it was.", "In our tests the cohesive energies of 22 transition metals missed by 0.4 eV per atom on average, and a compound carries its elements' errors in proportion.", "Without spin–orbit coupling, which lowers free atoms of Tl, Pb, Bi and Po, the cohesive energy is too high.", "The states at the Fermi level are averaged over about 0.1 eV.", "A label such as Bi1 counts that element's sites, in the structure's order.", "The formation energy is relative to fcc Sr (ferromagnetic in r²SCAN+rVV10, unlike the real metal; the moments lower that metal by about 8 meV per Sr atom), fcc Pd (ferromagnetic in r²SCAN+rVV10, unlike the real metal; the moments lower that metal by about 10 meV per Pd atom) and rhombohedral Bi.", "Our list of phases has no other structure of this formula, so none was compared."], "values": {"formation_energy_eV_per_atom": -0.484, "energy_above_hull_meV_per_atom": 75, "cohesive_energy_eV_per_atom": 3.29, "band_gap_eV": 0.0, "states_at_fermi_level_per_eV_per_atom": 0.46, "unenhanced_sommerfeld_coefficient_mJ_per_K2_per_mol_of_atoms": 1.08, "density_g_per_cm3": 9.21, "volume_Å3_per_atom": 29.61, "magnetic_order": "none", "formation_energy_with_spin_orbit_eV_per_atom": -0.465, "band_gap_with_spin_orbit_eV": 0.0, "states_at_fermi_level_with_spin_orbit_per_eV_per_atom": 0.49, "dimensions_of_bonding": 3, "is_polar": true, "nearest_neighbours_Å": {"Pd–Bi": 2.72, "Sr–Pd": 3.27}, "neighbours": {"Sr": "1 Pd at 3.27 Å and 12 Bi at 3.36 to 4.08 Å [1 more Pd at 4.00 Å]", "Pd": "5 Bi (1 at 2.72, 2 at 2.75 and 2 at 2.81 Å) and 1 Sr at 3.27 Å", "Bi1": "1 Pd at 2.72 Å, 4 Bi (2 at 3.28 and 2 at 3.44 Å) and 4 Sr (1 at 3.36, 2 at 3.57 and 1 at 4.08 Å)", "Bi2": "2 Pd at 2.75 and 2.81 Å (128° apart), 4 Bi at 3.28 to 3.63 Å and 4 Sr at 3.57 to 4.07 Å [3 more Bi at 4.02 to 4.13 Å]"}, "lowest_mixture_of_other_formulas": [{"formula": "SrBi2", "space_group": "P2_1/m", "share_of_atoms": 0.6, "formation_energy_eV_per_atom": -0.726, "structure_is_by_analogy": true}, {"formula": "PdBi", "space_group": "P6_3/mmc", "share_of_atoms": 0.4, "formation_energy_eV_per_atom": -0.306, "structure_is_from": "the Materials Project"}], "energy_above_that_mixture_meV_per_atom": 75}, "structure": {"cell": {"a": 7.043, "b": 6.413, "c": 6.556}, "sites": [["Sr", "2a", 0, 0.1675, 0], ["Pd", "2a", 0, 0.6028, 0.2607], ["Bi", "2a", 0, 0.8952, 0.5621], ["Bi", "4b", 0.2424, 0.3182, 0.4557]], "relaxed_in": "r²SCAN+rVV10", "before_relaxation": {"source": "a calculated one from the Alexandria database", "space_group": "Pmn2_1", "cell": {"a": 7.082, "b": 6.528, "c": 6.657}, "sites": [["Sr", "2a", 0, 0.1745, 0], ["Pd", "2a", 0, 0.6005, 0.2687], ["Bi", "2a", 0, 0.8912, 0.5683], ["Bi", "4b", 0.2444, 0.3154, 0.4607]]}}, "notes_on_the_results": {"notes": ["DFT reaches this structure both by itself and after a learned potential has taken the relaxation's first steps. No distortion of lower symmetry was looked for, except any that an order of spins or orbitals brings, so the crystal may be unstable against one.", "No moments survive from a start with parallel spins."], "on_the_method": {"known_error": "On compounds with a large volume per atom in our tests, it missed measured formation enthalpies by 0.06 eV per atom and volumes by 1.7% on average. Its competing phases and elements may have used any of our builds. Put on one zero, their energies agreed within 0.13 meV per atom in nine of ten, but about one magnetic run in fifty ended in another state."}}, "run_times": {"relaxation_and_ground_state": ["The learned potential PET-MAD, first guess at the structure, which DFT may not use (10 atoms): 7 s on 4 vCPUs (AMD EPYC).", "Our DFT code, r²SCAN+rVV10 single point, 3 runs (10 atoms): from 21 s (120 k-points, light settings) to 30 s (36 k-points, spin-polarised) on 4 vCPUs (Intel Xeon), summing to 79 s.", "Our DFT code, r²SCAN+rVV10 single point, 2 runs (10 atoms): 12 s (120 k-points, spin-polarised, light settings) and 13 s (300 k-points) on 16 vCPUs (Intel Xeon).", "Our DFT code, r²SCAN+rVV10 relaxation, 3 runs (10 atoms): from 16 s (54 k-points, 6 steps) to 42 s (300 k-points, 5 steps) on 16 vCPUs (Intel Xeon), summing to 83 s.", "Our DFT code, r²SCAN+rVV10 single point with band energies (10 atoms, 150 k-points, bands at 158 k-points): 32 s on 16 vCPUs (Intel Xeon).", "Our DFT code, r²SCAN+rVV10 single point with density of states (10 atoms, 64 k-points, 512-point k-mesh for the density of states): 18 s on 16 vCPUs (Intel Xeon).", "Our DFT code, r²SCAN+rVV10+SOC single point with density of states (10 atoms, 64 k-points, 512-point k-mesh for the density of states): 76 s on 16 vCPUs (Intel Xeon).", "Together these used 68 vCPU-minutes."]}}